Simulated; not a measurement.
{"title": "Electromigration barriers: the Si adatom on CaSi(010)", "crystal": {"formula": "CaSi", "structure": "CrB type", "space group": "Cmcm (63)", "r²SCAN conventional cell's edges in Å, and its angles": [4.544, 10.696, 3.901, 90.0, 90.0, 90.0]}, "face": "An ideal cut, bare and relaxed, with no search for a reconstruction or segregation. It has Ca outermost. Of this plane's 4 ideal cuts it's the lowest in r²SCAN, at the exact composition. Of the 5 densest lattice planes that were compared, this has the lowest r²SCAN surface energy, as the mean of a cut's two sides. Those cuts are all between whole layers. A face with only part of its top layer wasn't among them, and can be lower.", "method": "Plane-wave PAW DFT, in a periodic slab of 64 atoms, 8.2 Å thick, with its lowest layers held, about 15 Å of vacuum and a dipole correction, at the perfect crystal's lattice at 0 K, with no spin–orbit coupling or zero-point energy. The learned potential PET-MAD proposed the starting structures, and gives none of the values. Structures and vibrations are r²SCAN's, without spin, with 0.25 eV of Gaussian smearing and k-points about 0.20 Å⁻¹ apart. Energies are single points on an interpolated mesh that is twice as fine, extrapolated from 0.15 eV of smearing to none, each with a search for lower electronic and magnetic states at 0.40 Å⁻¹. PBEsol and RPBE take those structures, scaled to their own volumes of the crystal. The smooth cutoff's middle is 360 eV in r²SCAN and 360 eV in the others.", "lab_check": "This method missed its lab check. The main method differed from 11 measured barriers of a metal's own adatom, on faces of Al, Cu, Ir, Rh and W, by 22% on average (9 too high), and gave no value for 1 more. Our limit for passing is 20%. Vacancies, formation energies and compounds' faces are unchecked.", "our_tests": "In r²SCAN, on pure metals, larger slabs moved 47 defects' easiest barriers on average by 5% of their mean size (0.29 eV at most, and 8 by over 10%), their formation energies by 10% (0.22 eV, and 22), and 39 activation energies by 4% (0.28 eV, and 7). Denser k-points moved barriers and activation energies by under 1% on average, and δD's prefactor by up to twofold. Compounds' faces weren't tested so. A search can miss a lower form or route. ", "about": "As this defect travels it carries 1 Si atom with it. A migration barrier is the highest saddle of the lowest route found on which the defect advances without end, over the lowest form that has the same atoms, which needn't lie on that route. How much it carries depends on its number too, so the activation energy adds its formation energy, with atoms taken from or given to the bulk. That is an effective energy at 300 °C, with the chemical potentials that the bulk's single defects set at the exact composition. δD is its number per area in equilibrium, with its vibrations' entropy, times its diffusion coefficient and an atom's volume, on a terrace with no steps or thermal expansion. Neither δD nor the activation energy is given where it forms for under 0.15 eV in this slab, since a face with so cheap a defect wouldn't stay as it was cut. Rates are from classical harmonic transition-state theory, with the forms in equilibrium with each other, and are poor for barriers under about 0.15 eV. All methods use r²SCAN's vibrations of all the free atoms, in which any mode under 0.7 THz counts as that, but for a saddle's unstable one. Diffusion is that of a walk on the listed hops. A hop with no prefactor of its own takes that of r²SCAN's limiting one, and a form with no vibrations of its own takes the entropy of r²SCAN's lowest. The walk's count of parallel paths can be threefold off. The temperatures stand for a working chip, an accelerated test and the hottest step in making its wiring, at zero pressure. The current's force isn't calculated here. Lengths are in Å, volumes in Å³, charges in e and moments in μB. Bader charges are rough, and are left out where the program found their basins unstable.", "search": {"about": "The potential tried the extra atom's hops, alone and in exchange with a neighbour. The defect could have at most two further misplaced atoms or empty sites, within about 5 Å, and no deeper than 1.6 Å. That width left out its displaced neighbours. A second search, from another seed, went on from the first. It sought no saddle over 7 eV. r²SCAN screened the likely hops by single points, and refined the lowest routes by climbing-image elastic bands.", "on the potential": {"forms": 3, "elastic bands": 23}, "in r²SCAN": {"single points": 9, "relaxations": 1, "elastic bands": 2}}, "effective formation energy of its lowest form, eV": {"PBEsol": 0.6}, "supercell": [[7.802, -9.0873, 0.0], [7.802, 9.0873, 0.0], [0.0, 0.0, 23.0]], "top layers of the clean face, in r²SCAN": {"Si": {"mean Bader charge": -1.31}, "Ca": {"mean Bader charge": 1.35}}, "forms, with energies over each method's lowest": [{"form": 1, "energy, eV": {"r²SCAN": 0.0, "PBEsol": 0.0, "RPBE": 0.0}, "in r²SCAN": {"parts": [{"part": "Si adatom", "height over the top": 1.42, "straight beneath": "Si, 2.3 down", "neighbours": {"Si": "1 at 2.30", "Ca": "4 at 3.10"}, "Bader charge": -1.09}], "structure": {"elements, in order": "Si8Ca8Si25Ca24", "positions": [[0.9752, 0.0, 7.2458], [4.8762, -4.5436, 7.2458], [4.8762, 0.0, 7.2458], [4.8762, 4.5436, 7.2458], [8.7772, -4.5436, 7.2458], [8.7772, 0.0, 7.2458], [8.7772, 4.5436, 7.2458], [12.6782, 0.0, 7.2458], [2.9257, 2.2718, 6.5], [6.8267, -2.2718, 6.5], [6.8267, 2.2718, 6.5], [6.8267, 6.8154, 6.5], [10.7277, -2.2718, 6.5], [10.7277, 2.2718, 6.5], [2.9257, -2.2718, 6.5], [6.8267, -6.8154, 6.5], [2.9258, -0.0034, 8.6994], [8.7455, -6.8148, 12.4975], [2.9257, 2.2706, 13.8521], [6.8251, -4.5413, 8.7049], [4.8859, -2.2651, 12.6164], [6.8264, -2.2717, 14.112], [6.8284, -0.0023, 8.7049], [4.9075, 2.2725, 12.4973], [6.8346, 2.2719, 14.0233], [6.8284, 4.5459, 8.7049], [12.688, -2.2774, 12.6165], [6.8266, 6.8157, 14.1121], [10.7277, -4.5401, 8.6994], [8.767, -2.2773, 12.6164], [10.7275, -2.3079, 14.0736], [10.7278, -0.0025, 8.7065], [8.7871, 2.2722, 12.5663], [10.7274, 2.2717, 14.0636], [10.7277, 4.5461, 8.7065], [8.7671, 6.8221, 12.6165], [2.9256, -2.2356, 14.0737], [14.6271, -0.0023, 8.7049], [12.6679, 2.2722, 12.5665], [6.8185, -6.8154, 14.0234], [2.9255, 2.2731, 16.1515], [8.7709, -6.8154, 9.4316], [2.9254, -0.0358, 11.8137], [1.0492, 0.1213, 14.9345], [4.8822, -2.2729, 9.4558], [6.8349, -4.5303, 11.8632], [4.8817, -4.5443, 14.7477], [4.8827, 2.2718, 9.4316], [6.8177, -0.0124, 11.8629], [4.802, 0.1213, 14.9347], [12.6842, -2.2708, 9.4559], [6.818, 4.5571, 11.8631], [4.8024, 4.4226, 14.9348], [8.7713, -2.2707, 9.4558], [10.7273, -4.5069, 11.8138], [8.8507, -4.6646, 14.9345], [8.7737, 2.2717, 9.4501], [10.7275, -0.0159, 11.8426], [8.7711, 0.0005, 14.7477], [8.7713, 6.8143, 9.4558], [10.7275, 4.5601, 11.8427], [8.7713, 4.5433, 14.7478], [12.6819, 2.2717, 9.4502], [14.6372, -0.0125, 11.8631], [12.6838, 0.0007, 14.7477]]}}}], "hops, with energies likewise": [{"hop": 1, "from form": 1, "to form": 1, "moves": ["Si goes 3.9 Å"], "saddle, eV": {"r²SCAN": 1.41, "PBEsol": 1.1, "RPBE": 1.16}, "r²SCAN Vineyard prefactor from form 1, THz": 6.0}, {"hop": 2, "from form": 1, "to form": 1, "moves": ["Si goes 4.54 Å"], "saddle, eV": {"r²SCAN": 1.62, "PBEsol": 1.35, "RPBE": 1.36}, "r²SCAN Vineyard prefactor from form 1, THz": 1.9}], "directions": {"along [001]": {"the hops in one period of r²SCAN's route, each in some orientation and sense": [1], "limiting hop": {"r²SCAN": 1, "PBEsol": 1, "RPBE": 1}, "migration barrier, eV": {"r²SCAN": 1.41, "PBEsol": 1.1, "RPBE": 1.16, "spread": "0.31 eV, or 25% of their mean size"}, "activation energy, with its formation, eV": {"r²SCAN": 1.94, "PBEsol": 1.7, "RPBE": 1.58, "spread": "0.36 eV, or 21% of their mean size"}, "rates": {"r²SCAN unstable mode, i THz": 2.8, "r²SCAN Vineyard prefactor from form 1, in the fixed cell, THz": 6.0, "log10 of the passages over one such saddle each way, per second, over the number of defects in the lowest form": {"100 °C": {"r²SCAN": -6.2, "PBEsol": -2.1, "RPBE": -2.8, "spread": 4.1}, "300 °C": {"r²SCAN": 0.4, "PBEsol": 3.1, "RPBE": 2.6, "spread": 2.7}, "400 °C": {"r²SCAN": 2.2, "PBEsol": 4.5, "RPBE": 4.1, "spread": 2.3}}}, "log10 of the defect's own diffusion coefficient at 300 °C, in cm²/s": {"r²SCAN": -14.4, "PBEsol": -11.7, "RPBE": -12.2}, "log10 of δD, in cm³/s": {"100 °C": {"r²SCAN": -34.8, "PBEsol": -31.6, "RPBE": -30.0, "spread": 4.8}, "300 °C": {"r²SCAN": -25.7, "PBEsol": -23.6, "RPBE": -22.5, "spread": 3.2}, "400 °C": {"r²SCAN": -23.1, "PBEsol": -21.3, "RPBE": -20.4, "spread": 2.7}}, "limiting saddle, in r²SCAN": {"moving atoms": [{"element": "Si", "off the straight line": 0.0, "neighbours": {"Si": "2 at 2.56", "Ca": "2 at 2.82"}, "Bader charge": -0.81}], "structure": {"elements, in order": "Si8Ca8Si25Ca24", "positions": [[0.9752, 0.0, 7.2458], [4.8762, -4.5436, 7.2458], [4.8762, 0.0, 7.2458], [4.8762, 4.5436, 7.2458], [8.7772, -4.5436, 7.2458], [8.7772, 0.0, 7.2458], [8.7772, 4.5436, 7.2458], [12.6782, 0.0, 7.2458], [2.9257, 2.2718, 6.5], [6.8267, -2.2718, 6.5], [6.8267, 2.2718, 6.5], [6.8267, 6.8154, 6.5], [10.7277, -2.2718, 6.5], [10.7277, 2.2718, 6.5], [2.9257, -2.2718, 6.5], [6.8267, -6.8154, 6.5], [2.9253, -0.0012, 8.7039], [8.8113, -6.8154, 12.6297], [3.1624, 2.2718, 14.2503], [6.8281, -4.5494, 8.7012], [4.8763, -2.3091, 12.5655], [6.853, -2.3225, 14.0251], [6.8272, -0.0012, 8.7039], [4.8763, 2.2718, 12.5577], [6.5901, 2.2718, 14.2503], [6.8272, 4.5449, 8.7039], [12.6783, -2.2346, 12.5655], [6.853, 6.8662, 14.0251], [10.7273, -4.5424, 8.7039], [8.7773, -2.2718, 12.5449], [10.7015, -2.2211, 14.0251], [10.7264, 0.0058, 8.7012], [8.7433, 2.2718, 12.6297], [10.7113, 2.2718, 14.0748], [10.7264, 4.5379, 8.7012], [8.7773, 6.8154, 12.5449], [2.8995, -2.3225, 14.0251], [14.63, 0.0058, 8.7012], [12.6783, 2.2718, 12.6161], [6.8432, -6.8154, 14.0748], [4.8762, 2.2718, 16.1504], [8.79, -6.8154, 9.4761], [2.9455, 0.0195, 11.863], [1.0301, 0.0346, 14.7666], [4.8763, -2.2761, 9.4515], [6.8513, -4.5837, 11.8377], [4.8763, -4.5669, 14.7386], [4.8762, 2.2718, 9.4444], [6.807, 0.0195, 11.863], [4.8763, -0.2224, 14.8448], [12.6782, -2.2675, 9.4516], [6.807, 4.5242, 11.863], [4.8763, 4.7661, 14.8448], [8.7772, -2.2718, 9.4471], [10.7475, -4.5631, 11.863], [8.8321, -4.5783, 14.7666], [8.7645, 2.2718, 9.4761], [10.7032, 0.0401, 11.8377], [8.7224, 0.0346, 14.7665], [8.7772, 6.8155, 9.4471], [10.7033, 4.5035, 11.8377], [8.7224, 4.509, 14.7665], [12.6782, 2.2718, 9.4603], [14.6532, 0.0401, 11.8377], [12.6782, 0.0233, 14.7386]]}}}, "across [001]": {"the hops in one period of r²SCAN's route, each in some orientation and sense": [2], "limiting hop": {"r²SCAN": 2, "PBEsol": 2, "RPBE": 2}, "migration barrier, eV": {"r²SCAN": 1.62, "PBEsol": 1.35, "RPBE": 1.36, "spread": "0.27 eV, or 19% of their mean size"}, "activation energy, with its formation, eV": {"r²SCAN": 2.16, "PBEsol": 1.95, "RPBE": 1.79, "spread": "0.37 eV, or 19% of their mean size"}, "rates": {"r²SCAN unstable mode, i THz": 1.7, "r²SCAN Vineyard prefactor from form 1, in the fixed cell, THz": 1.9, "log10 of the passages over one such saddle each way, per second, over the number of defects in the lowest form": {"100 °C": {"r²SCAN": -9.7, "PBEsol": -6.0, "RPBE": -6.1, "spread": 3.7}, "300 °C": {"r²SCAN": -2.0, "PBEsol": 0.4, "RPBE": 0.3, "spread": 2.4}, "400 °C": {"r²SCAN": 0.1, "PBEsol": 2.2, "RPBE": 2.1, "spread": 2.1}}}, "log10 of the defect's own diffusion coefficient at 300 °C, in cm²/s": {"r²SCAN": -16.7, "PBEsol": -14.3, "RPBE": -14.4}, "log10 of δD, in cm³/s": {"100 °C": {"r²SCAN": -38.1, "PBEsol": -35.3, "RPBE": -33.1, "spread": 5.0}, "300 °C": {"r²SCAN": -27.9, "PBEsol": -26.1, "RPBE": -24.7, "spread": 3.2}, "400 °C": {"r²SCAN": -25.1, "PBEsol": -23.6, "RPBE": -22.3, "spread": 2.8}}, "limiting saddle, in r²SCAN": {"moving atoms": [{"element": "Si", "off the straight line": 0.26, "neighbours": {"Si": "1 at 2.51, 1 at 2.70", "Ca": "2 at 2.67"}, "Bader charge": -0.8}], "structure": {"elements, in order": "Si8Ca8Si25Ca24", "positions": [[0.9752, 0.0, 7.2458], [4.8762, -4.5436, 7.2458], [4.8762, 0.0, 7.2458], [4.8762, 4.5436, 7.2458], [8.7772, -4.5436, 7.2458], [8.7772, 0.0, 7.2458], [8.7772, 4.5436, 7.2458], [12.6782, 0.0, 7.2458], [2.9257, 2.2718, 6.5], [6.8267, -2.2718, 6.5], [6.8267, 2.2718, 6.5], [6.8267, 6.8154, 6.5], [10.7277, -2.2718, 6.5], [10.7277, 2.2718, 6.5], [2.9257, -2.2718, 6.5], [6.8267, -6.8154, 6.5], [2.9257, 0.0131, 8.7052], [8.7775, -6.7835, 12.6677], [2.9258, 2.4589, 14.2942], [6.8266, -4.5433, 8.7047], [4.8413, -2.2379, 12.5169], [6.7202, -2.2155, 14.0304], [6.8278, -0.0006, 8.711], [4.876, 2.3036, 12.6677], [6.9348, 2.2249, 14.0246], [6.8269, 4.544, 8.7047], [12.6605, -2.3041, 12.6882], [6.9333, 6.8718, 14.0305], [10.7277, -4.5443, 8.723], [8.7949, -2.3042, 12.6882], [10.7276, -2.4905, 14.3235], [10.7277, -0.0136, 8.7049], [8.8147, 2.2428, 12.515], [10.7277, 2.2153, 14.0136], [10.7277, 4.5444, 8.6952], [8.8121, 6.8494, 12.5169], [2.9257, -2.2132, 14.0141], [14.6277, -0.0006, 8.711], [12.6406, 2.2428, 12.515], [6.7186, -6.8623, 14.0245], [2.9258, 4.3961, 15.8915], [8.7792, -6.8051, 9.4639], [2.9257, 0.0678, 11.8319], [0.9817, 0.0654, 14.7608], [4.8698, -2.2606, 9.4324], [6.8043, -4.5402, 11.8031], [4.784, -4.5413, 14.6616], [4.8744, 2.2822, 9.4638], [6.8295, 0.0009, 11.8358], [4.8699, 0.0651, 14.7606], [12.6736, -2.2841, 9.4649], [6.8491, 4.547, 11.803], [5.3634, 4.5492, 14.804], [8.7818, -2.284, 9.4649], [10.7278, -4.5478, 11.9521], [8.2901, -4.5383, 14.8041], [8.783, 2.2619, 9.4316], [10.7277, -0.0583, 11.8218], [8.7894, -0.0583, 14.7604], [8.7836, 6.8267, 9.4323], [10.7277, 4.5456, 11.7663], [8.8694, 4.546, 14.6617], [12.6723, 2.262, 9.4315], [14.6258, 0.0009, 11.8358], [12.6661, -0.0583, 14.7605]]}}}}, "for reference, copper's adatom on (111), calculated alike": {"migration barrier, eV": {"r²SCAN": 0.05, "PBEsol": 0.05, "RPBE": 0.05}, "activation energy, with its formation, eV": {"r²SCAN": 0.94, "PBEsol": 0.99, "RPBE": 0.75}}, "doubts": ["Some of these results are doubtful; see the notes after them."], "notes_on_the_results": {"doubts": ["Among the single defects, which set the chemical potentials: The search found other magnetic states, lower by up to 0.09 eV in r²SCAN. Their energies are used, but their structures weren't relaxed again. r²SCAN tends to overstate metals' magnetism."]}, "run_times": ["r²SCAN relaxation of the crystal, and its stresses in each functional, in the DFT code (4 atoms): 93 s on 16 vCPUs (AMD EPYC).", "r²SCAN relaxation of the clean face in the DFT code (8 atoms): 8 s on 16 vCPUs (Intel Xeon).", "r²SCAN relaxation, 3 runs (64 to 65 atoms): 9 to 14 s each on one H100.", "r²SCAN single point, with a search for lower electronic states, in the DFT code, 4 runs (64 to 65 atoms): 13 to 23 s each on one H100.", "PBEsol single point, with a search for lower electronic states, in the DFT code, 4 runs (64 to 65 atoms): 10 to 17 s each on one H100.", "RPBE single point, with a search for lower electronic states, in the DFT code, 4 runs (64 to 65 atoms): 10 to 12 s each on one H100.", "r²SCAN vibrations in the DFT code (64 atoms): 27 s on one H100.", "search for forms and paths on a learned potential, 2 runs (65 atoms): 146 to 399 s each on 16 vCPUs (AMD EPYC).", "r²SCAN single points on proposed structures in the DFT code, 2 runs (65 atoms): 11 to 13 s each on one H100.", "r²SCAN climbing-image elastic band in the DFT code, 3 runs (65 atoms): 23 to 24 s each on one H100.", "r²SCAN vibrations, for some of the atoms, in the DFT code, 6 runs (65 atoms): 43 to 75 s each on one H100.", "r²SCAN single points on proposed structures in the DFT code (65 atoms): 36 s on 16 vCPUs (AMD EPYC)."]}